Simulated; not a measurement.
{"formula": "Rb8SnO6", "space_group": "P6_3cm", "property": "orbital make-up of the electronic states", "method": {"name": "r²SCAN+rVV10, with Löwdin's projections of the states", "program": "our DFT code", "known_error": "In our tests on 61 crystals, our DFT code and VASP agreed within 0.05 eV on a centre and 1 point on a share nine times in ten, but another choice of orbitals often changes a share by 10 to 60% of itself, and typically moves a centre by 0.1 eV, or by 0.3 for an early metal's d and 0.7 for a metal's p."}, "notes": ["Our DFT code projects the states on free atoms' orbitals, made orthogonal by Löwdin's method, and our own script averages over energy, so counts and shares are approximate.", "A shell's centre is the mean energy of the middle 80% of its filled states, over all its element's atoms, and its marks are the means around their 10% and 90% points. Its count includes its share of the bonds, so a formally empty shell has one too.", "What a shell has below the lowest energy that is counted, as in the 2s bands of N, O and F, is left out, so its count can be short.", "Energies are from the valence-band top, and states are counted down to −12 eV, or −17 for Rb 4p and Sn 5s. A shell may have gaps between its marks, so its centre is a mean and needn't be a level. Weight in a distant band can pull a mark far out, and the centre too.", "The shares of the highest filled and the lowest empty state are means over any states that are degenerate with them. Those within 0.3 eV can differ, since a flatter band nearby can outweigh that state.", "These states are calculated without spin–orbit coupling, which would split Rb 4p and Sn 5p.", "The remaining notes are on the crystal's structure and ground state.", "The gap of an oxide of Zn, Cd, In or tetravalent Sn in r²SCAN+rVV10 is often half the real one."], "caution": "Some of these results are doubtful; see the notes after them.", "structure": {"cell": {"a": 7.297, "c": 15.43}, "sites": [["Rb", "4b", "1/3", "2/3", 0], ["Rb", "6c", 0.2766, 0, 0.1419], ["Rb", "6c", 0.4114, 0, 0.7958], ["Sn", "2a", 0, 0, 0.4188], ["O", "2a", 0, 0, 0.2888], ["O", "4b", "1/3", "2/3", 0.1851], ["O", "6c", 0.256, 0, 0.9602]], "relaxed_in": "r²SCAN+rVV10", "starting_structure": "a calculated one from the Materials Project"}, "values": {"filled_shells": {"Rb 4p": {"electrons_per_atom": 5.9, "centre_eV": -10.93, "lower_mark_eV": -11.5, "upper_mark_eV": -10.4}, "Sn 5s": {"electrons_per_atom": 0.7, "centre_eV": -5.91, "lower_mark_eV": -6.0, "upper_mark_eV": -5.9}, "Sn 5p": {"electrons_per_atom": 1.1, "centre_eV": -3.22, "lower_mark_eV": -3.6, "upper_mark_eV": -3.1}, "O 2p": {"electrons_per_atom": 5.3, "centre_eV": -1.38, "lower_mark_eV": -3.6, "upper_mark_eV": -0.1}}, "shares_within_0.3_eV_of_the_valence_band_top_percent": {"O 2p": 90, "the rest": 10}, "shares_within_0.3_eV_of_the_conduction_band_bottom_percent": {"O 2p": 9, "Sn 5s": 4, "the rest": 86}, "shares_of_the_highest_filled_state_percent": {"O 2p": 92, "the rest": 8}, "shares_of_the_lowest_empty_state_percent": {"O 2p": 6, "Sn 5s": 4, "the rest": 90}}, "ground_state": {"method": "r²SCAN+rVV10", "program": "our DFT code", "energy_above_hull_meV_per_atom": 24, "magnetic_order": "none"}, "notes_on_the_results": {"notes": ["The highest energy at which Rb 4p holds most of the states is −10.21 eV, and the next band begins 4.20 eV above that.", "The rest of the states lies in shells that aren't named, such as most elements' outer s, or in no orbital, as between the atoms. At the conduction-band bottom it is so large that the named shells are a poor description. Most metals' empty p shells aren't projected on, so their neighbours' counts and shares take in part of that weight."]}, "run_times": {"this_property": ["Our DFT code, r²SCAN+rVV10 single point with density of states (30 atoms, 48 k-points, 324-point k-mesh for the density of states): 61 s on 16 vCPUs (AMD EPYC)."]}}